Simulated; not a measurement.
{"property": "formation energy and charge levels of a defect in a 2D semiconductor or insulator", "host": "monolayer WS₂ (2H) under 2% biaxial tension", "formula": "WS2", "defect": "an adatom of Ti", "symbol": "Ti_ad", "series": ["Adatoms on monolayer WS₂ under 2% biaxial tension, with what is put in changing", "Ti_ad in monolayer WS₂, with the biaxial strain changing"], "method": "Plane-wave PAW DFT in our DFT code, on a free-standing monolayer that repeats only in its plane, with no symmetry and no vibrations. r²SCAN+rVV10 made 114 rough relaxations in a cell of 48 sites at one k-point, from different sites, remade bonds, random moves and net spins, and from the lowest neutral shapes among 120 relaxations in the learned potential PET-MAD and in another. r²SCAN+rVV10 relaxed the lowest few at each charge in the main cell of 108 sites at Γ, and HSE06, which has no dispersion here, relaxed the lowest few of those, and each charge's shape at the next. r²SCAN+rVV10 also tried HSE06's lowest. rev-vdW-DF2 relaxed only r²SCAN+rVV10's lowest, or failing that HSE06's. Each of these three functionals has its own lattice, which is strained and held. Forces were brought under 0.025 eV/Å. The charges from −2 to +2 were tried. The screened hybrid is a single point on HSE06's structure. It is r²SCAN with a share of exact exchange that follows the sheet's calculated screening, from 6% at short range to 100% at long range. Spin–orbit coupling is only in the values that name it, which are single points with any moment along the normal. Each listed charge's lowest state in the main cell was tested by our DFT code's search for lower electronic states. A charged cell is corrected to a lone defect by our own form of the dielectric-slab correction (after Komsa and others, Phys. Rev. X 4, 031044), with r²SCAN+rVV10's static polarisabilities and the far atoms' potentials.", "lab_check_and_known_error": "This kind missed its lab check for levels, sites and ionisation energies, and passed it for the type of doping. The levels were measured by tunnelling in Mo and W dichalcogenides on substrates, while these sheets are free, and are themselves uncertain by 0.1 to 0.35 eV. With spin–orbit shifts added, HSE06's one-electron levels missed 21 measured depths by 0.30 eV on average (14% of the gap, against a mark of 10%), mostly by being shallower, and ordered 87% of clearly different pairs rightly. Its charge transition levels missed 12 by 0.29 eV (15%), the screened hybrid's by 0.27 (14%), and both ordered only 55% rightly. HSE06 had the measured type of doping in 24 of 26 cases, and the site, shape or spin in 10 of 14, some of them measured on thicker crystals, and two hosts' ionisation energies missed by 3% on average. Before doubtful measurements were set aside those were 25 of 29, 10 of 15 and, for three hosts, 6%. No formation energy was checked against a measurement. In r²SCAN+rVV10, and mostly in Mo and W dichalcogenides, a cell about twice as large moved formation energies and levels by 0.02 eV on average (under 1% of the mean energy or gap), though a shallow carrier's can move by 0.2. In that functional VASP repeated 49 formation energies to 0.02 eV on average (0.7% of their mean size), and 99 levels to under 0.01 eV (0.3% of the gap). In 59 cases from across this kind, a search with three times the starts found an HSE06 state that was over 0.1 eV lower (4% of a typical gap) at 10 of 195 charges, by up to 0.85 eV, though at none in a Mo or W dichalcogenide.", "definitions": "A defect counts as named while its guests stay near their sites and no other atom leaves its own by most of a bond. Other defects of the same atoms, such as swaps, weren't searched in full. Charge transition levels are thermodynamic, between the lowest shapes and spins found at each charge, and include the weakly screened energy of charging a sheet in vacuum. Of the band gaps, only the screened hybrid's and G₀W₀'s have that energy too, so a level just beyond another method's edge (a negative depth) can be inside a free sheet's gap. The screened hybrid's depths can be a few tenths of an eV too large, as its gap is mostly wider than G₀W₀'s and lacks spin–orbit coupling. A substrate or a dielectric would narrow the gap, and make donors and acceptors shallower. A carrier spreads over the cell if its mean weight on the outer half of the atoms is over 60% of that on all. A charge that is only such a carrier isn't counted, and a method that doesn't hold a charge has no value for its levels. A defect that is positive at mid-gap acts as a donor, and one that is negative as an acceptor, while a neutral one may still be a deep trap. There two charges are given where a level lies within 0.1 eV, and a neutral defect's spread carrier counts as given up. The screening length is 2π times the in-plane polarisability. One-electron levels are Kohn–Sham eigenvalues above that method's valence band, aligned by the far atoms with no charge correction. They're among the ten bands on either side of the last filled one, less those that spread over the cell. Without spin or spin–orbit coupling each holds two electrons. HSE06's solid reservoirs have r²SCAN+rVV10's cells, which are scaled to its own minimum unless they hold layers, chains or molecules. In a limit that is rich in one of the host's elements, the monolayer sets the other's, and no further compound is considered. A method in which the monolayer is unstable against its elements has no such limits. Heights count from the bent sheet, and nearest atoms are in Å from the defect's middle, with z along the normal. Moments are Hirshfeld's. A small v is a vacancy.", "notes": ["In HSE06 and r²SCAN+rVV10 neutral Ti_ad is metastable, since the same atoms are lower as another defect, which is described at the end. No barrier between them was calculated, and no other neutral value is of that form.", "Ti_ad(0) has another spin within 0.05 eV in HSE06, so its spin is undecided.", "At the charge -1, r²SCAN+rVV10 didn't hold a further electron at the defect.", "At the charge -2, r²SCAN+rVV10 didn't hold a further electron at the defect, though a run held it with the same atoms as another defect."], "host_values": {"lattice_constants_Å": {"HSE06": [3.222], "r²SCAN+rVV10": [3.233], "rev-vdW-DF2": [3.237]}, "bonds_in_HSE06_Å": {"W–S": [2.41]}, "band_gap_eV": {"HSE06": 1.87, "screened hybrid": 2.42, "r²SCAN+rVV10": 1.47, "rev-vdW-DF2": 1.45, "r²SCAN+rVV10 with spin–orbit coupling": 1.43}, "valence_band_from_the_vacuum_eV": {"HSE06": -6.02, "screened hybrid": -6.32, "r²SCAN+rVV10": -5.82, "rev-vdW-DF2": -5.87, "r²SCAN+rVV10 with spin–orbit coupling": -5.79}, "static_screening_length_in_r²SCAN+rVV10_Å": 39.2, "formation_energy_eV_per_formula_unit": {"HSE06": -2.7, "r²SCAN+rVV10": -2.51, "rev-vdW-DF2": -2.45}}, "formation_energy_when_neutral_eV": {"caution": "Some of these results are doubtful; see the notes after them.", "from hcp Ti": {"HSE06": 2.58, "r²SCAN+rVV10": 2.79, "rev-vdW-DF2": 3.2}, "notes_on_the_results": {"caution": ["A carrier spreads over the cell, so this value depends on the cell's size. In r²SCAN+rVV10 it moves by +0.29 eV from Γ to the zone's boundary. At the charge 0 the same atoms were 0.5 eV lower as another defect, in HSE06, which isn't counted."]}}, "energy_released_as_the_free_neutral_atom_joins_the_sheet_eV": {"HSE06": 1.51, "r²SCAN+rVV10": 2.08, "rev-vdW-DF2": 2.21}, "charge_with_the_Fermi_level_at_mid_gap": {"HSE06": "+1", "screened hybrid": "+1", "r²SCAN+rVV10": "+1", "rev-vdW-DF2": "+1"}, "charges_stable_within_the_gap": {"HSE06": [2, 1, 0], "screened hybrid": [2, 1, 0]}, "charge_transition_levels": [{"transition": "(+2/+1)", "from_the_vacuum_eV": {"HSE06": -5.85, "screened hybrid": -5.97, "r²SCAN+rVV10": -6.01, "rev-vdW-DF2": -6.12, "r²SCAN+rVV10 with spin–orbit coupling": -6.01}, "above_the_valence_band_eV": {"HSE06": 0.18, "screened hybrid": 0.35, "r²SCAN+rVV10": -0.19, "rev-vdW-DF2": -0.26, "r²SCAN+rVV10 with spin–orbit coupling": -0.22}, "below_the_conduction_band_eV": {"HSE06": 1.7, "screened hybrid": 2.07, "r²SCAN+rVV10": 1.66, "rev-vdW-DF2": 1.71, "r²SCAN+rVV10 with spin–orbit coupling": 1.64}}, {"transition": "(+1/0)", "caution": "Some of these results are doubtful; see the notes after them.", "from_the_vacuum_eV": {"HSE06": -4.64, "screened hybrid": -4.67, "r²SCAN+rVV10": -4.77, "rev-vdW-DF2": -4.85, "r²SCAN+rVV10 with spin–orbit coupling": -4.78}, "above_the_valence_band_eV": {"HSE06": 1.38, "screened hybrid": 1.65, "r²SCAN+rVV10": 1.05, "rev-vdW-DF2": 1.02, "r²SCAN+rVV10 with spin–orbit coupling": 1.01}, "below_the_conduction_band_eV": {"HSE06": 0.49, "screened hybrid": 0.77, "r²SCAN+rVV10": 0.42, "rev-vdW-DF2": 0.43, "r²SCAN+rVV10 with spin–orbit coupling": 0.41}, "notes_on_the_results": {"caution": ["A carrier spreads over the cell, so this is a shallow, band-like level whose depth is mostly set by the cell's size, above all in the screened hybrid. In r²SCAN+rVV10 it moves by +0.28 eV from Γ to the zone's boundary. At the charge 0 the same atoms were 0.5 eV lower as another defect, in HSE06, which isn't counted."]}}], "agreement_of_the_methods": "HSE06, r²SCAN+rVV10 and rev-vdW-DF2 agree on the sign of the formation energy from the elements, and span 0.62 eV, or 19% of the largest. HSE06, screened hybrid, r²SCAN+rVV10 and rev-vdW-DF2 agree on its charge at mid-gap. From the vacuum, the 4 functionals' (+2/+1) levels span 0.27 eV, or 14% of HSE06's gap. From the vacuum, the 4 functionals' (+1/0) levels span 0.21 eV, or 11% of HSE06's gap.", "states": [{"charge": 2, "method": "HSE06", "net_spin_μB": 2, "structure": "One Ti lies 1.53 Å beyond the sheet's outer plane of atoms, in line with a site of W along the normal, with 3 S at 2.44 Å and 1 W at 3.07 Å.", "largest_moments_μB": ["Ti 1.84"], "Bader_charges_e": ["Ti +1.43"], "one_electron_levels_in_the_gap_eV": {"HSE06": ["1.47: up, empty, 37% on Ti, 34% on W, 29% on S", "1.67 (×2): up, empty, 47% on Ti, 27% on W, 26% on S", "1.68: down, empty, 73% on W, 22% on S, 5% on Ti"], "r²SCAN+rVV10 with spin–orbit coupling": ["0.81: empty", "0.98: empty", "1.03: empty", "1.21: empty", "1.30: empty", "1.40: empty"]}, "charge_correction_eV": 3.55, "nearest_atoms": ["Ti 0.00 0.00 3.10", "S -1.64 -0.95 1.56", "S 1.64 -0.95 1.56", "S 0.00 1.90 1.56", "W 0.00 0.00 0.02"]}, {"charge": 1, "method": "HSE06", "net_spin_μB": 3, "structure": "One Ti lies 1.57 Å beyond the sheet's outer plane of atoms, in line with a site of W along the normal, with 3 S at 2.48 Å and 1 W at 3.07 Å.", "largest_moments_μB": ["Ti 2.30", "S 0.09", "S 0.09", "S 0.09", "W 0.06", "W 0.06", "W 0.06"], "Bader_charges_e": ["Ti +1.14"], "one_electron_levels_in_the_gap_eV": {"HSE06": ["0.27 (×2): up, filled, 77% on Ti, 13% on S, 10% on W", "1.09: up, filled, 54% on Ti, 24% on S, 22% on W"], "r²SCAN+rVV10 with spin–orbit coupling": ["0.39 (×2): filled", "0.95: filled"]}, "charge_correction_eV": 0.98, "nearest_atoms": ["Ti 0.00 0.00 3.14", "S -1.66 -0.96 1.58", "S 0.00 1.92 1.58", "S 1.67 -0.96 1.58", "W 0.00 0.00 0.07"]}, {"charge": 0, "method": "HSE06", "net_spin_μB": 2, "structure": "One Ti lies 1.53 Å beyond the sheet's outer plane of atoms, in line with a site of W along the normal, with 3 S at 2.46 Å and 1 W at 3.04 Å.", "largest_moments_μB": ["Ti 2.35", "W -0.19", "S 0.09", "S 0.09", "S 0.09", "W -0.08", "W -0.08"], "Bader_charges_e": ["Ti +1.08"], "electrons_spread_over_the_cell": 1, "one_electron_levels_in_the_gap_eV": {"HSE06": ["0.47 (×2): up, filled, 76% on Ti, 14% on S, 10% on W", "1.04: up, filled, 62% on Ti, 20% on S, 18% on W"], "r²SCAN+rVV10 with spin–orbit coupling": ["0.48 (×2): filled", "0.97: filled"]}, "nearest_atoms": ["Ti 0.00 0.00 3.10", "S 0.00 1.92 1.56", "S 1.66 -0.96 1.56", "S -1.66 -0.96 1.56", "W 0.00 0.00 0.06"], "next_states_found": [{"higher_by_eV": {"HSE06": 0.02}, "net_spin_μB": 4, "structure": "One Ti lies 1.57 Å beyond the sheet's outer plane of atoms, in line with a site of W along the normal, with 3 S at 2.47 Å and 1 W at 3.09 Å."}]}], "lowest_neutral_shapes_of_the_search": [{"method": "r²SCAN+rVV10, roughly, in the small cell", "above_the_lowest_eV": 0.0, "net_spin_μB": 4, "structure": "One Ti lies 1.45 Å beyond the sheet's outer plane of atoms, in line with a site of W along the normal, with 3 S at 2.35, 2.40 and 2.42 Å and 1 W at 2.97 Å."}, {"method": "r²SCAN+rVV10, roughly, in the small cell", "above_the_lowest_eV": 0.12, "net_spin_μB": 2, "structure": "One Ti lies 1.27 Å beyond the sheet's outer plane of atoms, in line with a site of W along the normal, with 3 S at 2.30 and 2.39 (×2) Å and 1 W at 2.94 Å. Of the host's atoms, these have drawn apart: S–W from 2.42 to 3.13 Å."}, {"method": "r²SCAN+rVV10, roughly, in the small cell", "above_the_lowest_eV": 0.23, "net_spin_μB": 2, "structure": "One Ti lies 0.97 Å beyond the sheet's outer plane of atoms, in a hollow, with 3 S at 2.23 and 2.35 (×2) Å and 3 W at 2.64, 3.84 and 3.86 Å. Of the host's atoms, these have drawn apart: S–W from 2.42 to 3.39 Å."}, {"method": "r²SCAN+rVV10, roughly, in the small cell", "above_the_lowest_eV": 0.3, "net_spin_μB": 2, "structure": "One Ti lies 1.05 Å beyond the sheet's outer plane of atoms, in a hollow, with 3 S at 2.25 Å and 3 W at 3.17 (×2) and 3.18 Å."}], "the_same_neutral_atoms_as_another_defect": {"lower_by_eV": {"HSE06": 0.46, "r²SCAN+rVV10": 0.63}, "method": "HSE06", "net_spin_μB": 0, "structure": "One S lies 1.35 Å outwards and 0.96 Å sideways from a site of S, with 1 Ti at 2.12 Å and 1 W at 2.80 Å. From it, that site's other neighbours are 2 W at 3.93 Å. One Ti lies 0.45 Å outwards and 0.95 Å sideways from a site of S, with 3 S at 2.12 and 2.50 (×2) Å and 4 W at 2.65 (×2), 3.24 and 3.45 Å."}, "run_times": ["r²SCAN+rVV10 single point in our DFT code (48 atoms): 14 s on 4 vCPUs (AMD EPYC).", "r²SCAN+rVV10 rough relaxations of the search, up to eight in turn, in our DFT code, 21 runs (49 atoms): 107 to 4,953 s each on 4 vCPUs (AMD EPYC, AMD EPYC 9755, Intel Xeon).", "relaxations with a learned potential, and not DFT (49 atoms): 7 s on one shared H100.", "relaxations with the learned potential PET-MAD, and not DFT (49 atoms): 85 s on 16 vCPUs (Intel Xeon).", "r²SCAN+rVV10 single point in our DFT code, 5 runs (108 to 109 atoms): 24 to 182 s each on 16 vCPUs (AMD EPYC, AMD EPYC 9755, Intel Xeon 6975P-C, Intel Xeon Platinum 8488C).", "r²SCAN+rVV10 relaxation in our DFT code, 17 runs (109 atoms): 72 to 742 s each on 16 vCPUs (AMD EPYC, AMD EPYC 9755, Intel Xeon 6975P-C, Intel Xeon Platinum 8259CL).", "HSE06 single point in our DFT code (108 atoms): 12 s on one H200.", "HSE06 relaxation in our DFT code, 5 runs (109 atoms): 14 to 44 s each on one H100.", "r²SCAN+rVV10 search for a lower electronic state in our DFT code, 4 runs (109 atoms): 234 to 413 s each on 16 vCPUs (AMD EPYC 9755, Intel Xeon 6975P-C).", "HSE06 search for a lower electronic state in our DFT code, 4 runs (109 atoms): 31 to 72 s each on one H100.", "screened hybrid single point in our DFT code (108 atoms): 218 s on 32 vCPUs (AMD EPYC).", "screened hybrid single point with a search for a lower electronic state in our DFT code, 3 runs (109 atoms): 76 to 104 s each on one H100.", "rev-vdW-DF2 single point in our DFT code (108 atoms): 20 s on 16 vCPUs (AMD EPYC).", "rev-vdW-DF2 relaxation with a search for a lower electronic state in our DFT code, 3 runs (109 atoms): 202 to 286 s each on 16 vCPUs (AMD EPYC 9755).", "r²SCAN+rVV10 spin–orbit single point in our DFT code (108 atoms): 127 s on 32 vCPUs (Intel Xeon).", "r²SCAN+rVV10 spin–orbit single point with a search for a lower electronic state in our DFT code, 3 runs (109 atoms): 26 to 103 s each on one H100."]}